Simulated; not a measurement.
{"formula": "Hg2SeS", "space_group": "P-4m2", "property": "orbital make-up of the electronic states", "method": {"name": "r²SCAN+rVV10, with Löwdin's projections of the states", "program": "our DFT code", "known_error": "In our tests on 61 crystals, our DFT code and VASP agreed within 0.05 eV on a centre and 1 point on a share nine times in ten, but another choice of orbitals often changes a share by 10 to 60% of itself, and typically moves a centre by 0.1 eV, or by 0.3 for an early metal's d and 0.7 for a metal's p."}, "notes": ["Our DFT code projects the states on free atoms' orbitals, made orthogonal by Löwdin's method, and our own script averages over energy, so counts and shares are approximate.", "A shell's centre is the mean energy of the middle 80% of its filled states, over all its element's atoms, and its marks are the means around their 10% and 90% points. Its count includes its share of the bonds, so a formally empty shell has one too.", "Energies are from the Fermi level, and states are counted down to −17 eV. A shell may have gaps between its marks, so its centre is a mean and needn't be a level. Weight in a distant band can pull a mark far out, and the centre too.", "Densities of states are of both spins, and are converged to about 5%, except beside narrow peaks and in dips. Those at the Fermi level are averaged over about 0.1 eV, so beside a steep edge they take in its tail.", "The rest of the states lies in shells that aren't named, such as most elements' outer s, or in no orbital, as between the atoms. Most metals' empty p shells aren't projected on, so their neighbours' counts and shares take in part of that weight.", "These states are calculated without spin–orbit coupling, which would split Hg 5d and Se 4p."], "caution": "The crystal's structure or ground state is in some doubt; see the notes after the results.", "structure": {"cell": {"a": 4.255, "c": 6.024}, "sites": [["Hg", "2g", 0, 0.5, 0.2624], ["Se", "1a", 0, 0, 0], ["S", "1c", 0.5, 0.5, 0.5]], "relaxed_in": "r²SCAN+rVV10", "starting_structure": "a calculated one from the Materials Project"}, "values": {"filled_shells": {"Hg 5d": {"electrons_per_atom": 10.0, "centre_eV": -6.62, "lower_mark_eV": -7.1, "upper_mark_eV": -5.1}, "Se 4p": {"electrons_per_atom": 5.0, "centre_eV": -2.54, "lower_mark_eV": -6.4, "upper_mark_eV": -0.7}, "S 3p": {"electrons_per_atom": 5.0, "centre_eV": -2.92, "lower_mark_eV": -6.8, "upper_mark_eV": -1.0}}, "states_at_the_fermi_level_per_eV_per_atom": 0.006, "mean_states_per_eV_per_atom_in_ranges_from_the_fermi_level": {"−1.5 to 0 eV": 0.55, "−0.3 to 0 eV": 0.14, "0 to 0.3 eV": 0.001, "0 to 1.5 eV": 0.029}, "shares_at_the_fermi_level_percent": {"Se 4p": 48, "S 3p": 36, "Hg 5d": 14, "the rest": 2}, "states_at_the_fermi_level_per_eV_per_atom_of_its_element": {"Hg 5d": 0.002, "Se 4p": 0.011, "S 3p": 0.008}}, "ground_state": {"method": "r²SCAN+rVV10", "program": "our DFT code", "energy_above_hull_meV_per_atom": 38, "magnetic_order": "none"}, "notes_on_the_results": {"notes": ["Within 1.5 eV of the Fermi level the density of states, per eV and atom and averaged over about 0.1 eV, is highest (0.97) at the lower end of that range. Unaveraged, it is under 0.002, as in a gap or a very light band, from about +0.00 to +0.25 eV.", "The remaining notes are on the crystal's structure and ground state.", "The ground state's bands, in r²SCAN+rVV10, touch or overlap only slightly, and that functional can close a real gap."]}, "run_times": {"this_property": ["Our DFT code, r²SCAN+rVV10 single point with density of states (4 atoms, 384 k-points, 2,816-point k-mesh for the density of states): 40 s on 4 vCPUs (AMD EPYC)."]}}